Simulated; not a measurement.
{"formula": "Ag3(NO3)2(SCN)", "space_group": "P-1", "property": "orbital make-up of the electronic states", "method": {"name": "r²SCAN, with Löwdin's projections of the states", "program": "our DFT code", "known_error": "In our tests on 61 crystals, our DFT code and VASP agreed within 0.05 eV on a centre and 1 point on a share nine times in ten, but another choice of orbitals often changes a share by 10 to 60% of itself, and typically moves a centre by 0.1 eV, or by 0.3 for an early metal's d and 0.7 for a metal's p."}, "notes": ["Our DFT code projects the states on free atoms' orbitals, made orthogonal by Löwdin's method, and our own script averages over energy, so counts and shares are approximate.", "A shell's centre is the mean energy of the middle 80% of its filled states, over all its element's atoms, and its marks are the means around their 10% and 90% points. Its count includes its share of the bonds, so a formally empty shell has one too.", "What a shell has below the lowest energy that is counted, as in the 2s bands of N, O and F, is left out, so its count can be short.", "Energies are from the valence-band top, and states are counted down to −12 eV. A shell may have gaps between its marks, so its centre is a mean and needn't be a level. Weight in a distant band can pull a mark far out, and the centre too.", "The shares of the highest filled and the lowest empty state are means over any states that are degenerate with them. Those within 0.3 eV can differ, since a flatter band nearby can outweigh that state.", "The rest of the states lies in shells that aren't named, such as most elements' outer s, or in no orbital, as between the atoms. At the lowest empty state it is so large that the named shells are a poor description. Most metals' empty p shells aren't projected on, so their neighbours' counts and shares take in part of that weight.", "The remaining notes are on the crystal's structure and ground state.", "r²SCAN puts Cu's and Ag's filled d levels too high, so such a compound's gap is typically 0.8 to 1.5 eV too narrow, and can close."], "values": {"filled_shells": {"Ag 4d": {"electrons_per_atom": 9.9, "centre_eV": -2.25, "lower_mark_eV": -3.8, "upper_mark_eV": -1.1}, "C 2p": {"electrons_per_atom": 2.1, "centre_eV": -4.98, "lower_mark_eV": -6.3, "upper_mark_eV": -2.3}, "N 2p": {"electrons_per_atom": 2.4, "centre_eV": -6.89, "lower_mark_eV": -9.3, "upper_mark_eV": -2.4}, "S 3p": {"electrons_per_atom": 4.3, "centre_eV": -3.9, "lower_mark_eV": -7.4, "upper_mark_eV": -0.5}, "O 2p": {"electrons_per_atom": 4.5, "centre_eV": -4.38, "lower_mark_eV": -9.4, "upper_mark_eV": -1.2}}, "shares_within_0.3_eV_of_the_valence_band_top_percent": {"Ag 4d": 43, "S 3p": 25, "O 2p": 19, "N 2p": 9, "the rest": 3}, "shares_within_0.3_eV_of_the_conduction_band_bottom_percent": {"O 2p": 34, "N 2p": 26, "C 2p": 2, "Ag 4d": 1, "S 3p": 1, "the rest": 35}, "shares_of_the_highest_filled_state_percent": {"Ag 4d": 41, "S 3p": 25, "O 2p": 22, "N 2p": 9, "the rest": 3}, "shares_of_the_lowest_empty_state_percent": {"O 2p": 28, "N 2p": 24, "C 2p": 3, "Ag 4d": 1, "S 3p": 1, "the rest": 43}}, "structure": {"cell": {"a": 6.287, "b": 7.959, "c": 8.075, "alpha": 105.9, "beta": 93.64, "gamma": 91.57}, "sites": [["Ag", "1a", 0, 0, 0], ["Ag", "1d", 0.5, 0, 0], ["Ag", "2i", 0.0471, 0.648, 0.3143], ["Ag", "2i", 0.4502, 0.2728, 0.6342], ["C", "2i", 0.2748, 0.6073, 0.9388], ["N", "2i", 0.1711, 0.942, 0.6335], ["N", "2i", 0.265, 0.4851, 0.8179], ["N", "2i", 0.316, 0.3178, 0.2837], ["S", "2i", 0.2808, 0.7786, 0.1089], ["O", "2i", 0.0731, 0.8006, 0.6202], ["O", "2i", 0.1924, 0.0582, 0.7772], ["O", "2i", 0.2502, 0.9736, 0.5062], ["O", "2i", 0.2423, 0.3009, 0.1332], ["O", "2i", 0.2793, 0.4499, 0.4044], ["O", "2i", 0.4299, 0.2026, 0.3189]], "relaxed_in": "r²SCAN", "starting_structure": "a measured one from the Crystallography Open Database"}, "ground_state": {"method": "r²SCAN", "program": "our DFT code", "energy_above_hull_meV_per_atom": 654, "magnetic_order": "none"}, "run_times": {"this_property": ["Our DFT code, r²SCAN single point with density of states (28 atoms, 4×4×4 k-mesh, 504-point k-mesh for the density of states): 65 s on 16 vCPUs (AMD EPYC)."]}}